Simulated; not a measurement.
{"formula": "Hf6PtZn5", "space_group": "Immm", "property": "optical response and colour of a metal", "method": {"name": "r²SCAN", "program": "dft", "known_error": "In our tests on 21 metals, its reflectance near 633 nm missed the measured one by 4 percentage points in the median, but by 19 to 28 in copper, TiN and AuAl₂, and in an earlier test by 38 in VN."}, "notes": ["The spectrum is that of independent particles, without local fields or spin–orbit coupling. The free electrons' damping isn't calculated, but taken as 0.1 eV. The transitions between bands are smeared by 0.1 eV, and their lifetimes, which would smooth peaks and dips, are left out.", "A reflectance is a flat surface's at normal incidence, and the colour is that of its mirror reflection in daylight. They and ε are means over polarisations. The film is free-standing and has that mean ε, and the sunlight is AM1.5G. The sphere is far smaller than the wavelength, and a value for a range is a mean over photon energy.", "The lowest plasmon is taken as the first energy at which ε₁ rises through zero with an ε₂ under 2, or under 5 if that zero is sharp. The strongest peak of energy loss can lie far higher. Over 8 eV ε₁ often grazes zero, so the plasmon can be many eV wide, and another zero could have counted. Its energy hasn't been tested against measurement."], "structure": {"cell": {"a": 4.677, "b": 6.466, "c": 14.103}, "sites": [["Hf", "4g", 0, 0.2512, 0], ["Hf", "8l", 0, 0.2495, 0.3332], ["Pt", "2b", 0, 0.5, 0.5], ["Zn", "2c", 0.5, 0.5, 0], ["Zn", "4i", 0, 0, 0.1698], ["Zn", "4j", 0.5, 0, 0.3326]], "relaxed_in": "r²SCAN", "starting_structure": "a calculated one from the Alexandria database"}, "values": {"unscreened_plasma_energy_of_free_electrons_eV": 2.61, "least_unscreened_plasma_energy_over_polarisations_eV": 2.27, "polarisation_of_plasmon_and_onset": "along b", "lowest_plasmon_eV": 15.94, "interband_onset_eV": null, "reflectance_percent": {"450 nm": 53, "550 nm": 54, "633 nm": 55, "650 nm": 56}, "permittivity_at_633_nm": {"ε1": 0.55, "ε2": 22}, "interband_ε2": {"0.5 eV": 44, "0.75 eV": 42, "1 eV": 41, "1.25 eV": 33, "1.5 eV": 27, "2 eV": 22, "3 eV": 13, "5 eV": 9.0}, "colour_CIELAB": {"L*": 78, "a*": 0, "b*": 1, "C*": 1}, "sunlight_absorbed_by_an_opaque_piece_percent": 43, "daylight_through_a_10_nm_film_percent": 22, "width_of_hyperbolic_range_eV": 0.0, "absorption_of_a_small_sphere_in_water_um2_per_um3": {"400 to 700 nm": 15, "700 to 1350 nm": 4.5}, "mean_interband_ε2_from_800_to_2500_nm": 37}, "ground_state": {"method": "r²SCAN", "program": "dft", "energy_above_hull_meV_per_atom": 71, "magnetic_order": "none"}, "notes_on_the_results": {"notes": ["The free electrons' plasma energy is 2.61 eV (2.6 along a, 2.9 along b and 2.3 along c). The plasmon is given for light polarised along b, where the crystal conducts best. That polarisation's ε₁ first rises through zero at 0.52 eV, but with an ε₂ of 48 that is too damped to count as a plasmon. The lowest zero that is sharp, or has little loss, is the plasmon at 15.94 eV.", "For light polarised along b, the ε₂ of the transitions between bands is already over 1 at 0.3 eV, the lowest energy that is looked at, so no onset is given. A clear window, in which it stays under 1 just above the plasmon, is looked for only where the plasmon lies under 5 eV.", "At 633 nm, by axis, ε is −0.07 + 23i along a, −0.46 + 21i along b and 2.2 + 23i along c.", "The absorption of a small sphere of it in water has no strong, clear peak between 0.5 and 5 eV, but rises to 52 μm² per μm³ by 5 eV. The sphere's plasmon needs ε₁ near −3.5 and a small ε₂.", "From 1.72 eV to 2.35 eV, ε₁ is negative for one polarisation and positive for another, and that is the widest of several such stretches. But to count as hyperbolic it has to be larger in size than ε₂ in both, and no such range is 0.05 eV wide. Within that stretch it comes nearest at 1.84 eV, where ε is 0.68 + 26i along a, −1.4 + 24i along b and 2.7 + 23i along c."]}, "run_times": {"this_property": ["r²SCAN single point with independent-particle optics (12 atoms, 320 k-points, 160-point k-mesh for the optics, 217 bands, k·p interpolation between the k-points): 5.7 min on 4 vCPUs (Intel Xeon)."]}}